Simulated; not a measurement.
{"property": "XPS core-level shifts at a defect", "host": "zinc-blende InP", "formula": "InP", "space_group": "F-43m", "defect": "N on a site of P next to a vacancy of P", "symbol": "N_P–v_P(-1)", "charge": -1, "series": ["Core-level shifts of N in zinc-blende InP", "Core-level shifts of the host's atoms around a guest on a site of P next to a vacancy of P in zinc-blende InP"], "method": "Every value is calculated by DFT, and not measured, in the plane-wave PAW program VASP 6.6.1. The cell has 216 sites, on a lattice from r²SCAN in our DFT code, with one mean-value k-point, a cutoff of 410 eV and the PAW files In, N and P_GW. The In that gets a hole has In_d instead, whose d shell is in the valence, both with the hole and without, but not in the relaxation or the table of atoms. The start is the lowest state of this charge in an earlier search of many sites, shapes and spins, in r²SCAN and HSE06. Its relaxation is in the meta-GGA r²SCAN, as a closed shell. That state's bonds, charges and core levels are used to choose at most three atoms, within 5.5 Å of the defect. On that structure, r²SCAN, the screened hybrid HSE06 and the GGA PBEsol give each one's binding energy as the difference of two total energies (ΔSCF), without and with a whole core hole. Its electron leaves the cell, the valence electrons relax, and the atoms and the other core electrons are held. The hole has no spin, and there is no spin–orbit coupling. Such an energy holds a constant of the PAW file, so only its shift is given, from a reference in the same supercell. Our own code aligns each cell with the perfect one by its far atoms' core levels, and takes out the potential of a charged defect's images, as Kumagai and Oba's point charges (Phys. Rev. B 89, 195205) in the crystal's calculated static permittivity. Bader charges are from critic2, with the smooth valence density summed in the whole density's basins, so they can differ from all-electron ones. The warm-ups start from neutral atoms' density, which in a charged cell draws a harmless warning from VASP's mixer (BRMIX).", "definitions": "A positive shift is to a higher binding energy. It's that between two peaks of one sample, with one Fermi level, in the limit of few defects. A defect that moves the Fermi level also moves all the peaks together, which isn't counted. A charged defect's own potential is counted, with no screening by free carriers or by a nearby defect of the other sign. The initial-state part is from the Kohn–Sham core level in the ground state, and the screening part is the rest, which is negative where the electrons screen the hole better than at the reference. The final state is the one that an SCF with a closed shell reached, and there are no satellites, widths or intensities. Few atoms lie beside a dilute defect, so a shift doesn't show that its peak could be seen. A small v is a vacancy.", "lab_check": "This method missed its lab check, whose mark was a mean miss of 25%. On 36 shifts of a host's atom with one or two known bonds changed, r²SCAN's mean miss was 0.63 eV, or 56% of the measured shifts' mean size (59% in HSE06 and 52% in PBEsol). Of the 34 that were measured at 0.3 eV or more, it gave 33 the right sign and 1 almost no shift, but it gave the smaller shift of Si–H in silicon the wrong sign. All are lines of O, C, Si, Ge or As, so no metal's line was checked, and none was measured at a lone defect in a bulk crystal. They are of the same bond at a surface, at an interface or in a film, where its strain, screening and charge differ. Our shift was too large in 13 of the 14 where our defect was charged (mostly O–H), and too small in 15 of the 22 where it was neutral. On 6 shifts between two forms of a guest, mostly in heavily doped or implanted samples, r²SCAN's mean miss was 2.55 eV (89%), with every sign right. Most of that miss is from two shifts in SiO₂ between forms of opposite charge, which it made about 2.5 times too large.", "known_error": "In our tests in r²SCAN, a cell about twice as large moved 35 shifts at 16 charged defects by a mean 0.02 eV (1.5% of their mean size) and at most 0.08, and 12 shifts at 6 neutral ones by a mean 0.04 eV (6%) and at most 0.15, at a deep defect in silicon. A cutoff of 600 eV with harder PAW files for the light elements moved 20 shifts by a mean 0.01 eV (0.7%). Like atoms' core levels in the perfect cells differ by up to 0.04 eV, and mostly by under 0.01, so a shift of under 0.1 eV means little. Searching 61 defects again, with three times the random moves, found a lower state at 7 of their 183 stable charges (4%).", "notes": ["With one k-point, atoms that should be alike beside a deep defect in silicon can differ in their places and shifts, and the most shifted of them is the one given. This host's narrow gap probably gives it the same error.", "In our tests on a few gas molecules, the frozen core of this PAW file for P made P 2p shifts about 8% larger than all-electron ΔSCF's in PySCF."], "lines": [{"line": "N 1s", "atom": "N1", "which": "the defect's own N", "neighbours_in_r²SCAN": "4 In at 2.22 to 2.28 Å", "Bader_charge_in_r²SCAN_e": -1.27, "against": "the line of N_P(0) in the same crystal", "shift_eV": {"r²SCAN": -0.5, "HSE06": -0.51, "PBEsol": -0.48}, "agreement_between_methods": "The three methods agree on the sign. They span 0.03 eV, or 6% of their mean size.", "parts_in_r²SCAN_eV": {"initial_state": -0.46, "screening": -0.04}, "alignment_and_images_included_in_r²SCAN_eV": -0.21, "reference_sites_in_r²SCAN": [{"neighbours": "4 In at 2.25 Å", "Bader_charge_e": -1.27}]}, {"line": "In 3d", "atom": "In8", "which": "the In whose bonds the defect changes most, or one of several such, which is on or near a site of its own, 2.3 Å from the nearest part of the defect", "neighbours_in_r²SCAN": "1 N at 2.28 Å, 2 P at 2.63 to 2.76 Å and 1 In at 3.10 Å", "Bader_charge_in_r²SCAN_e": 0.68, "against": "the line of In in the perfect crystal", "shift_eV": {"r²SCAN": -0.47, "HSE06": -0.45, "PBEsol": -0.49}, "agreement_between_methods": "The three methods agree on the sign. They span 0.04 eV, or 9% of their mean size.", "parts_in_r²SCAN_eV": {"initial_state": -0.33, "screening": -0.14}, "alignment_and_images_included_in_r²SCAN_eV": -0.24, "reference_sites_in_r²SCAN": [{"neighbours": "4 P at 2.56 Å", "Bader_charge_e": 0.82}]}, {"line": "P 2p", "atom": "P17", "which": "of the P at and around the defect, the one with the largest initial-state shift, which is on or near a site of its own, 4.1 Å from the nearest part of the defect", "neighbours_in_r²SCAN": "4 In at 2.54 to 2.63 Å", "Bader_charge_in_r²SCAN_e": -0.84, "against": "the line of P in the perfect crystal", "shift_eV": {"r²SCAN": -0.45, "HSE06": -0.46, "PBEsol": -0.43}, "agreement_between_methods": "The three methods agree on the sign. They span 0.03 eV, or 7% of their mean size.", "parts_in_r²SCAN_eV": {"initial_state": -0.38, "screening": -0.07}, "alignment_and_images_included_in_r²SCAN_eV": -0.24, "reference_sites_in_r²SCAN": [{"neighbours": "4 In at 2.56 Å", "Bader_charge_e": -0.82}]}], "structure_in_r²SCAN": {"shape": "One N lies on a 4-fold site of P, with 4 In at 2.22 to 2.28 Å. A 4-fold site of P is empty, 4.24 Å from the N. Of the host's other atoms, these have drawn together: In–In from 4.18 to 3.06 Å and In–In from 4.18 to 3.10 Å.", "largest_force_eV_per_Å": 0.02, "triplet_above_the_closed_shell_at_this_structure_and_k_point_eV": 0.96, "references": {"N_P(0)": "One N lies on a 4-fold site of P, with 4 In at 2.25 Å."}, "primitive_cell_Å": ["2.9534 -2.9534 0.0000", "-2.9534 0.0000 -2.9533", "2.9534 2.9534 0.0000"], "supercell_matrix": [[-3, -6, -3], [-3, 0, 3], [-3, 0, -3]], "nearest_image_Å": 17.7}, "run_times": ["r²SCAN relaxation in VASP, with core levels and a triplet's single point, 2 runs (215 to 216 atoms): 1,974 to 3,564 s each on 16 vCPUs (AMD EPYC, Intel Xeon).", "r²SCAN relaxation of the perfect cell in VASP, with core levels (216 atoms): 463 s on 16 vCPUs (Intel Xeon).", "r²SCAN single point in VASP, and its Bader charges in critic2, 3 runs (215 to 216 atoms): 436 to 864 s each on 16 vCPUs (AMD EPYC, Intel Xeon).", "r²SCAN single points without a core hole and with each, in VASP, from a semilocal warm-up, 5 runs (215 to 216 atoms): 1,508 to 2,604 s each on 16 vCPUs (AMD EPYC, Intel Xeon).", "HSE06 single point without a core hole, in VASP, from a semilocal warm-up, 5 runs (215 to 216 atoms): 1,694 to 3,134 s each on 16 vCPUs (AMD EPYC, Intel Xeon).", "HSE06 single point with a core hole, in VASP, from a semilocal warm-up, 6 runs (215 to 216 atoms): 1,950 to 2,997 s each on 16 vCPUs (AMD EPYC, Intel Xeon).", "PBEsol single points without a core hole and with each, in VASP, from a semilocal warm-up, 5 runs (215 to 216 atoms): 555 to 1,814 s each on 16 vCPUs (AMD EPYC).", "PBEsol single point without a core hole, in VASP, from a semilocal warm-up (216 atoms): 196 s on 16 vCPUs (Intel Xeon)."]}